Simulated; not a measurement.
{"formula": "ZnSe", "space_group": "P6_3mc", "property": "orbital make-up of the electronic states", "method": {"name": "r²SCAN, with Löwdin's projections of the states", "program": "our DFT code", "known_error": "In our tests on 61 crystals, our DFT code and VASP agreed within 0.05 eV on a centre and 1 point on a share nine times in ten, but another choice of orbitals often changes a share by 10 to 60% of itself, and typically moves a centre by 0.1 eV, or by 0.3 for an early metal's d and 0.7 for a metal's p."}, "notes": ["Our DFT code projects the states on free atoms' orbitals, made orthogonal by Löwdin's method, and our own script averages over energy, so counts and shares are approximate.", "A shell's centre is the mean energy of the middle 80% of its filled states, over all its element's atoms, and its marks are the means around their 10% and 90% points. Its count includes its share of the bonds, so a formally empty shell has one too.", "In our tests against measurement (in arXiv:1505.05245 and arXiv:2007.11150), r²SCAN put the d states of Zn and Cd 1.6 to 3.2 eV too high.", "Energies are from the valence-band top, and states are counted down to −17 eV. A shell may have gaps between its marks, so its centre is a mean and needn't be a level. Weight in a distant band can pull a mark far out, and the centre too.", "The shares of the highest filled and the lowest empty state are means over any states that are degenerate with them. Those within 0.3 eV can differ, since a flatter band nearby can outweigh that state.", "These states are calculated without spin–orbit coupling, which would split Se 4p.", "The remaining notes are on the crystal's structure and ground state.", "A crystal with this formula and space group has been made, but this one began from another, predicted structure, and needn't have the same arrangement of atoms.", "The gap in r²SCAN is typically 20 to 30% too narrow, by our tests."], "caution": "Some of these results are doubtful; see the notes after them.", "values": {"filled_shells": {"Zn 3d": {"electrons_per_atom": 10.0, "centre_eV": -6.41, "lower_mark_eV": -6.6, "upper_mark_eV": -5.9}, "Se 4p": {"electrons_per_atom": 5.2, "centre_eV": -2.49, "lower_mark_eV": -5.5, "upper_mark_eV": -0.8}}, "shares_within_0.3_eV_of_the_valence_band_top_percent": {"Se 4p": 90, "Zn 3d": 7, "the rest": 2}, "shares_within_0.3_eV_of_the_conduction_band_bottom_percent": {"Se 4p": 7, "the rest": 92}, "shares_of_the_highest_filled_state_percent": {"Se 4p": 91, "Zn 3d": 7, "the rest": 2}, "shares_of_the_lowest_empty_state_percent": {"the rest": 100}}, "structure": {"cell": {"a": 4.005, "c": 26.191}, "sites": [["Zn", "2a", 0, 0, 0], ["Zn", "2b", "1/3", "2/3", 0.1249], ["Zn", "2b", "1/3", "2/3", 0.3752], ["Zn", "2b", "1/3", "2/3", 0.75], ["Se", "2a", 0, 0, 0.0937], ["Se", "2b", "1/3", "2/3", 0.2185], ["Se", "2b", "1/3", "2/3", 0.4688], ["Se", "2b", "1/3", "2/3", 0.8439]], "relaxed_in": "r²SCAN", "starting_structure": "a guess, made by putting other elements into another crystal's structure, and relaxing or resizing it with learned potentials"}, "ground_state": {"method": "r²SCAN", "program": "our DFT code", "energy_above_hull_meV_per_atom": 0, "magnetic_order": "none"}, "notes_on_the_results": {"notes": ["The rest of the states lies in shells that aren't named, such as most elements' outer s, or in no orbital, as between the atoms. At the conduction-band bottom it is so large that the named shells are a poor description. Most metals' empty p shells aren't projected on, so their neighbours' counts and shares take in part of that weight."]}, "run_times": {"this_property": ["Our DFT code, r²SCAN single point with density of states (16 atoms, 147 k-points, 768-point k-mesh for the density of states): 38 s on 16 vCPUs (AMD EPYC)."]}}